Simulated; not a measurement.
{"formula": "C4H3O2N2I", "space_group": "P2_1", "property": "refractive index and optical absorption", "method": {"name": "r²SCAN+rVV10 by independent particles, moved to HSE06's gap, without excitons, local fields, phonons or spin–orbit coupling", "program": "dft", "known_error": "In our tests on three crystals of molecules or rare-gas atoms the refractive index was 6 to 9% too high, partly because their relaxed cells are denser than the measured ones."}, "notes": ["Local fields, which are strong in a molecule or a molecular ion, would lower the index most along its bonds, and can halve the birefringence, though they hardly changed a carbonate's. If p, d or f levels of I form a band edge, spin–orbit coupling mixes them, which can brighten a weak or forbidden transition, though not one that parity forbids.", "The onsets rest on HSE06's gap, which is too narrow in such crystals, and leave out excitons, which lower a real edge and so take back much of that error, or reverse it. In our two tests, that gap lay 0.3 and 0.4 eV above the measured edge of absorption.", "Coordinates of k are in the reciprocal axes of the conventional cell.", "The remaining notes are on the crystal's structure and ground state.", "In a crystal of molecules, the gap in r²SCAN+rVV10 was typically 35 to 45% narrower than by G₀W₀ in our tests."], "caution": "Some of these results are doubtful; see the notes after them.", "values": {"refractive_index_at_long_wavelengths": 1.85, "electronic_permittivity": 3.42, "refractive_index_at_589_nm": 1.91, "refractive_index_at_589_nm_by_polarisation": {"along a": 1.8, "along b": 1.91, "perpendicular to the ab plane": 2.0}, "birefringence_at_long_wavelengths": 0.186, "birefringence_at_589_nm": 0.201, "abbe_number": 20, "onset_of_direct_absorption_at_1_per_μm_eV": 4.14, "onset_above_band_gap_eV": 0.07, "onset_of_direct_absorption_at_10_per_μm_eV": 4.16, "direct_absorption_at_589_nm_per_μm": 0, "efficiency_of_an_ideal_solar_cell_0.5_μm_thick_by_direct_absorption_percent": 0.0}, "structure": {"cell": {"a": 4.794, "b": 4.445, "c": 13.972, "beta": 93.55}, "sites": [["C", "2a", 0.0347, 0, 0.2435], ["C", "2a", 0.2062, 0.9364, 0.0874], ["C", "2a", 0.2269, 0.2148, 0.2681], ["C", "2a", 0.4143, 0.3162, 0.1981], ["H", "2a", 0.1178, 0.4178, 0.7088], ["H", "2a", 0.1239, 0.2038, 0.8575], ["H", "2a", 0.5242, 0.2279, 0.0609], ["O", "2a", 0.2087, 0.8007, 0.0108], ["O", "2a", 0.4117, 0.0195, 0.7905], ["N", "2a", 0.0219, 0.8693, 0.1554], ["N", "2a", 0.3872, 0.1647, 0.1117], ["I", "2a", 0.2652, 0.4027, 0.4041]], "relaxed_in": "r²SCAN+rVV10", "starting_structure": "a measured one from the Crystallography Open Database"}, "ground_state": {"method": "r²SCAN+rVV10", "program": "dft", "energy_above_hull_meV_per_atom": 164, "magnetic_order": "none"}, "notes_on_the_results": {"notes": ["Every transition is moved up by 0.82 eV, which makes the least direct gap 4.14 eV, as in HSE06. The band gap in HSE06 is 4.07 eV, and without phonons nothing is absorbed between the two.", "The transition across r²SCAN+rVV10's least direct gap, at a point near k = (0, 0.33, 0.5), is weak: its Kane energy 2|p|²/m is 0.48 eV, as a mean over polarisations. The first transition at that point whose mean Kane energy is 1 eV or more lies 1.70 eV higher. But absorption is strong just above that gap, so the transition across the least direct gap doesn't describe the edge.", "The polarisations' onsets lie close together: their spread, from where one reaches 1 per μm to where all do, is 0.05 eV.", "Up to 11 eV, the mean ε₂, smoothed by 0.1 eV, has 6 peaks, of which the lowest in energy and the most prominent are 3.7 at 4.4 eV, 3.3 at 5.8 eV, 3.3 at 8.1 eV and 6.1 at 9.0 eV.", "Spin–orbit coupling, which is left out, narrows the least direct gap by 0.10 eV, and may move the onsets by as much."]}, "run_times": {"this_property": ["HSE06 single point with band energies (24 atoms, 18 k-points, bands at 9 k-points): 26 s on 16 vCPUs (AMD EPYC).", "r²SCAN+rVV10 single point with independent-particle optics (24 atoms, 60 k-points, 15-point k-mesh for the optics, 125 bands, k·p interpolation between the k-points): 19 s on 16 vCPUs (AMD EPYC).", "r²SCAN+rVV10 single point with independent-particle optics (24 atoms, 60 k-points, 1 k-point for the optics, 37 empty bands): 22 s on 16 vCPUs (AMD EPYC).", "Together these used 18 vCPU-minutes."]}}